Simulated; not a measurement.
{"formula": "Rh2Ir3Cu", "space_group": "C2/c", "property": "Mössbauer parameters", "of": {"nucleus": "193Ir"}, "method": {"name": "r²SCAN", "program": "dft", "known_error": "These runs use's own PAW data, which differ from the ground state's."}, "notes": ["Spin–orbit coupling is left out, which can move the gradients at and beside Ir. In our tests it moved some heavy elements' by next to nothing, and Bi's in Bi₂Se₃ by over half.", "Where the asymmetry is near 1, the signs and Vzz's axis say little."], "caution": "Some of these results are doubtful; see the notes after them.", "values": {"sites": {"Ir1": {"isomer_shift_mm_per_s": 0.42, "quadrupole_splitting_mm_per_s": 1.13, "Vzz_1e21_V_per_m2": 7.07, "asymmetry": 0.47, "Vzz_axis": "along c"}, "Ir2": {"isomer_shift_mm_per_s": 0.5, "quadrupole_splitting_mm_per_s": 0.54, "Vzz_1e21_V_per_m2": 3.11, "asymmetry": 0.93, "Vzz_axis": "along its bonds to Ir and Rh"}}, "mean_isomer_shift_mm_per_s": 0.47}, "structure": {"cell": {"a": 13.178, "b": 5.372, "c": 4.655, "beta": 90.14}, "sites": [["Rh", "8f", 0.1666, 0.1261, 0.0831], ["Ir", "4e", 0, 0.3917, 0.25], ["Ir", "8f", 0.1658, 0.375, 0.5777], ["Cu", "4e", 0, 0.8898, 0.25]], "relaxed_in": "r²SCAN", "starting_structure": "a calculated one from the Alexandria database"}, "ground_state": {"method": "r²SCAN", "program": "dft", "energy_above_hull_meV_per_atom": 59, "magnetic_order": "none"}, "notes_on_the_results": {"notes": ["The parameters are for atoms at rest. Velocities are for the γ ray of 73 keV. The splitting has the sign of eQVzz, for the ground level's tabulated quadrupole moment Q of +751 mb (Stone, IAEA, INDC(NDS)-0833, 2021). A site's number counts its element's sites in the structure's order.", "At Ir2, a coarser mesh of k-points changes the quadrupole splitting by 0.03 mm/s.", "By Löwdin's projections in the DFT code, Ir1's d orbitals hold 7.88 electrons, and dxy + dx²−y² − (dxz + dyz)/2 − dz² is +0.12, with z along the axis of Vzz; Ir2's d orbitals hold 7.86 electrons, and dxy + dx²−y² − (dxz + dyz)/2 − dz² is +0.10, with z along the axis of Vzz. These counts move charge from anions to cations, so they compare only between sites with like neighbours, and to about 0.03 electron. A positive imbalance makes Vzz more positive, but uneven p orbitals, which aren't counted, often outweigh it.", "The isomer shift is against Ir metal, from the density at the nucleus by a straight line that is fitted to the measured shifts of 7 sites. So few sites make the known error itself unsure, and five of them are complex ions, which we calculated in salts of our own choice."]}, "run_times": {"this_property": ["r²SCAN single point with electric field gradients (12 atoms, 1,188 k-points): 84 s on 16 vCPUs (Intel Xeon).", "r²SCAN single point with electric field gradients on a coarser k-mesh as a check (12 atoms, 540 k-points): 2.0 min on 4 vCPUs (Intel Xeon).", "r²SCAN single point (12 atoms, 540 k-points): 24 s on 16 vCPUs (Intel Xeon).", "Together these used 37 vCPU-minutes."]}}